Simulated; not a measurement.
{"formula": "Na3TbEr2O6", "space_group": "C2/m", "property": "relaxed structure and formation energy", "method": {"name": "r²SCAN", "program": "our DFT code", "known_error": "On compounds of trivalent lanthanides with 4f in the core in our tests, it missed measured volumes by 1.5% and five formation enthalpies by 0.1 eV per atom on average. Its competing phases and elements may have used any of our builds. Put on one zero, their energies agreed within 0.13 meV per atom in nine of ten, but about one magnetic run in fifty ended in another state."}, "notes": ["A learned potential took the relaxation's first steps, and DFT finished it. No distortion of lower symmetry was looked for, except any that an order of spins or orbitals brings, so the crystal may be unstable against one.", "The hull is built from a list of measured and predicted phases of these elements, in the same method. Most of those were relaxed by a learned potential and then loosely by DFT, which in a few left the potential's cell as it was.", "A label such as Na1 counts that element's sites, in the structure's order.", "The formation energy is relative to bcc Na, hcp Tb (taken without spin, though weak 5d moments would lower that metal by about 20 meV per atom in r²SCAN with 4f frozen), hcp Er (taken without spin, though weak 5d moments would lower that metal by about 20 meV per atom in r²SCAN with 4f frozen) and O₂ molecules.", "Our list of phases has no other structure of this formula, so none was compared.", "Tb and Er are calculated as trivalent, with their 4f electrons held in the core, so those moments and levels are left out. Their PAW files are pslibrary's, regenerated with an added f projector that was set by agreement with VASP.", "Holding 4f in the core leaves false steps in formation energy from one lanthanide to the next. In our tests against measurement, and relative to La₂O₃, the sesquioxides in plain r²SCAN are bound too weakly by 0.4 eV for each Pr, 0.25 for Nd and 0.1 for Sm, and too strongly by up to 0.1 for Tb to Er and 0.2 for Tm. Gd's and Lu's, with 4f in the valence, are 0.15 and 0.2 too weak on that scale. The steps are smaller in alloys. The energy above the hull mostly cancels these steps. A frozen 4f shell overstates the lanthanides' contraction. In our r²SCAN tests against measured cells, insulators' volumes were typically 2% too large with Pr or Nd and 1 to 2% too small with Dy to Tm, against 0.5% too large with Y, La or Lu. Tb's filled 4f level can really lie above the anions' bands, and narrow the gap greatly. Tb₂O₃'s measured optical gap is 3.8 eV (quoted by Gillen et al., arXiv:1208.0503), while in our test HSE06 gave 5.1 with Tb's 4f shell frozen.", "The gap in r²SCAN is usually too narrow, unless a real 4f level lies inside it."], "structure": {"cell": {"a": 5.853, "b": 10.139, "c": 5.826, "beta": 109.56}, "sites": [["Na", "2a", 0, 0, 0], ["Na", "4g", 0, 0.3317, 0], ["Tb", "2d", 0, 0.5, 0.5], ["Er", "4h", 0, 0.1666, 0.5], ["O", "4i", 0.2328, 0, 0.7125], ["O", "8j", 0.2396, 0.331, 0.7119]], "relaxed_in": "r²SCAN", "before_relaxation": {"source": "a calculated one from the Alexandria database", "space_group": "C2/m", "cell": {"a": 5.905, "b": 10.228, "c": 5.914, "beta": 109.44}, "sites": [["Na", "2a", 0, 0, 0], ["Na", "4g", 0, 0.3319, 0], ["Tb", "2d", 0, 0.5, 0.5], ["Er", "4h", 0, 0.1666, 0.5], ["O", "4i", 0.2327, 0, 0.7106], ["O", "8j", 0.2387, 0.3313, 0.71]]}}, "values": {"formation_energy_eV_per_atom": -3.088, "energy_above_hull_meV_per_atom": 10, "band_gap_eV": 4.97, "gap_is_direct": true, "least_direct_gap_eV": 4.97, "density_g_per_cm3": 6.71, "volume_Å3_per_atom": 13.57, "magnetic_order_without_4f_moments": "none", "dimensions_of_bonding": 3, "is_polar": false, "nearest_neighbours_Å": {"Er–O": 2.26, "Tb–O": 2.3, "Na–O": 2.48}, "neighbours": {"Na1": "6 O (2 at 2.49 and 4 at 2.52 Å) [NaO₆ octahedron, angles 84 to 96°]", "Na2": "6 O (2 at 2.48, 2 at 2.52 and 2 at 2.53 Å) [NaO₆ octahedron, angles 84 to 97°]", "Tb": "6 O at 2.30 Å [TbO₆ octahedron, angles 83 to 97°]", "Er": "6 O at 2.26 Å [ErO₆ octahedron, angles 83 to 96°]", "O1": "2 Er at 2.26 Å, 1 Tb at 2.30 Å and 3 Na (1 at 2.49 and 2 at 2.53 Å)", "O2": "2 Er at 2.26 Å, 1 Tb at 2.30 Å and 3 Na (1 at 2.48 and 2 at 2.52 Å)"}, "shortest_distances_of_other_pairs_Å": {"Na–Er": 3.36, "Na–Na": 3.36, "Na–Tb": 3.37, "Er–Er": 3.38, "Tb–Er": 3.38}, "lowest_mixture_of_other_formulas": [{"formula": "NaErO2", "space_group": "C2/c", "share_of_atoms": 0.667, "formation_energy_eV_per_atom": -3.124, "structure_is_from": "the Materials Project"}, {"formula": "NaTbO2", "space_group": "I4_1/amd", "share_of_atoms": 0.333, "formation_energy_eV_per_atom": -3.047, "structure_is_from": "the Materials Project"}], "energy_above_that_mixture_meV_per_atom": 10}, "notes_on_the_results": {"notes": ["Through its 6 O, each Na shares edges with 6 Na, 2 Tb and 4 Er, and corners with 2 Tb and 4 Er. Through its 6 O, Tb shares edges with 6 Na and 6 Er, and corners with 6 Na. Through its 6 O, Er shares edges with 6 Na, 3 Tb and 3 Er, and corners with 6 Na.", "No moments survive from a start with parallel spins.", "The band gap is direct, at Γ."]}, "run_times": {"relaxation_and_ground_state": ["The learned potential PET-OMat, first guess at the structure, which DFT may not use (12 atoms): 7 s on 4 vCPUs (Intel Xeon).", "Our DFT code, r²SCAN single point, 2 runs (12 atoms): 7 s (63 k-points, spin-polarised) and 9 s (294 k-points) on 4 vCPUs (AMD EPYC).", "Our DFT code, r²SCAN relaxation (12 atoms, 63 k-points, 6 steps): 8 s on 4 vCPUs (AMD EPYC).", "Our DFT code, r²SCAN single point with band energies, 2 runs (12 atoms, 4×4×4 k-mesh): 4 s (bands at 5 k-points) and 8 s (bands at 94 k-points) on 4 vCPUs (AMD EPYC).", "Together these used 2.9 vCPU-minutes."]}}